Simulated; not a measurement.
{"formula": "Ru7IrO16", "space_group": "Immm", "property": "dilute substitutional solute", "of": {"solute": "Bi"}, "method": {"name": "r²SCAN supercell, relaxed in a fixed cell and corrected for its strain", "program": "dft", "known_error": "In pure non-magnetic metals, plain r²SCAN missed 22 measured heats of solution by 0.13 eV on average and up to 0.5, 32 changes of volume by 0.6 Å³ and up to 3.8, with transition metals' the worst, and 18 bindings with a vacancy by 0.07 eV and up to 0.2, and all three heats at saturation were 0.3 to 0.7 eV too high; no compound was checked; no magnet was checked in this functional."}, "notes": ["Those differ slightly, which adds to the error of any difference between the runs, and can by itself fail a check.", "No site between the atoms was calculated. Each relaxation kept its starting symmetry, so a lower form with less would have been missed. Zero-point motion and the entropy of vibrations are left out.", "An element's sites are numbered in the order in which the structure lists them.", "The values leave out spin–orbit coupling.", "The remaining notes are on the crystal's structure and ground state.", "Without a U, r²SCAN can turn an insulating oxide or halide with moments into a metal.", "The magnetic orders were compared without spin–orbit coupling, which is strong on Ru, and can change which is lowest.", "r²SCAN can give a metal moments that are too large, or that the real one lacks, and can choose the wrong order."], "caution": "Some of these results are doubtful; see the notes after them.", "structure": {"cell": {"a": 6.351, "b": 6.353, "c": 12.48}, "sites": [["Ru", "2a", 0, 0, 0], ["Ru", "4i", 0, 0, 0.2495], ["Ru", "4j", 0.5, 0, 0.1246], ["Ru", "4j", 0.5, 0, 0.3746], ["Ir", "2c", 0.5, 0.5, 0], ["O", "4e", 0.3042, 0, 0], ["O", "4f", 0.1944, 0.5, 0], ["O", "8l", 0, 0.1956, 0.1251], ["O", "8l", 0, 0.1943, 0.3746], ["O", "8m", 0.3055, 0, 0.2497]], "relaxed_in": "r²SCAN", "starting_structure": "an ordered model of a disordered alloy, made by putting other elements into a structure from the Materials Project or the Crystallography Open Database and relaxing it with the learned potential PET-OMat"}, "values": {"replaces": "Ir", "heat_of_solution_from_its_element_eV": -0.27, "chemical_potential_of_the_replaced_atom_for_that_heat_from_its_element_eV": -0.73, "heat_of_solution_at_saturation_eV": 1.32, "change_of_volume_Å3_per_solute_atom": 11.5}, "ground_state": {"method": "r²SCAN", "program": "dft", "energy_above_hull_meV_per_atom": 0, "magnetic_order": "ferrimagnetic"}, "notes_on_the_results": {"notes": ["One atom of Bi took the place of one of Ir or Ru or O in a ferrimagnetic supercell of 96 atoms that repeats every 9.0 Å, and the atoms were relaxed in the fixed cell. Each of ten unlike sites was calculated.", "Its heat of solution on Ir is −0.27 eV, counted from rhombohedral Bi (space group R-3m), so dissolving it gives off heat. That is for the growth of the host that favours the solute most, with a chemical potential, counted from the element at 0 K, of −0.73 eV for Ir, in equilibrium with O₂ gas at 1000 K and 1 bar and solid RuO₂ from the Materials Project. It would be −0.26 eV on Ru1, −0.25 eV on Ru3, −0.20 eV on Ru4, −0.14 eV on Ru2, 5.49 eV on O3, 5.72 eV on O4, 5.79 eV on O5, 7.48 eV on O1 and 7.60 eV on O2, in the growth that favours each. So those differences aren't site preferences. In a growth in which the host is poorest in Ir, the Bi prefers the site of Ir to that of Ru1 by 0.01 eV. In a growth in which the host is poorest in Ru, the Bi prefers the site of Ir to that of Ru1 by 0.01 eV. In a growth in which the host is poorest in O, the Bi prefers the site of Ir to that of Ru1 by 0.01 eV. At saturation the heat on Ir is 1.32 eV, with chemical potentials, counted from the elements at 0 K, of −1.59 eV for Bi and −0.73 eV for Ir, in equilibrium with O₂ gas at 1000 K and 1 bar, solid RuO₂ from the Materials Project and solid Bi₃Ru₃O₁₁ from the Materials Project. The higher that is, the less dissolves.", "Relaxing moves the nearest atoms: 6 O by 0.16 Å outwards on average. By the cell's stress and the host's bulk modulus, each atom of Bi would swell the crystal by 11.5 Å³, or 110% of a mean atom's volume. For the fixed cell's strain, 0.07 eV has been taken off its energy there. For so large a misfit, larger cells changed the heats by up to 0.2 eV in our tests. The Bi has next to no moment. It changes the crystal's net moment by +0.90 μB.", "With the Bi on O3, a check fails. It changes the moments of atoms over 5.2 Å away by up to 0.3 μB, so the supercell has left the crystal's magnetic state. With the Bi on O5, a check fails. It changes the moments of atoms over 5.2 Å away by up to 0.4 μB, so the supercell has left the crystal's magnetic state. That bears on no value, but does on any figure above for that site or pair."]}, "run_times": {"this_property": ["Choice of a supercell: 2 s on 16 vCPUs (AMD EPYC).", "r²SCAN single point (24 atoms, 600 k-points, spin-polarised): 73 s on 4 vCPUs (AMD EPYC 9R05).", "r²SCAN single point, 5 runs (spin-polarised): from 48 s (24 atoms, 600 k-points) to 13 min (96 atoms, 150 k-points) on 16 vCPUs (AMD EPYC), summing to 30 min.", "r²SCAN single point, 3 runs (96 atoms, 150 k-points, spin-polarised): 8.7 to 9.3 min each on 32 vCPUs (AMD EPYC), summing to 27 min.", "r²SCAN relaxation in a fixed cell, 20 runs (96 atoms, 3×3×3 k-mesh, spin-polarised): from 1.8 min (6 steps) to 20 min (23 steps) on 16 vCPUs (AMD EPYC), summing to 2.4 h.", "r²SCAN single point, 4 runs (96 atoms, 150 k-points, spin-polarised): 66 min to 2.1 h each on 16 vCPUs (AMD EPYC), summing to 6.5 h.", "Together these used 164 vCPU-hours.", "Its runs, timed or not, include those on the perfect crystal, but not any shared ones behind its elements' energies and its competing phases."]}}